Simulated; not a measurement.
{"formula": "Rb6MnP4", "space_group": "P6_3mc", "property": "relaxed structure and formation energy", "method": {"name": "r²SCAN+rVV10", "program": "dft"}, "notes": ["A learned potential took the relaxation's first steps, and DFT finished it. No distortion of lower symmetry was looked for, except any that an order of spins or orbitals brings, so the crystal may be unstable against one.", "The hull is built from a list of measured and predicted phases of these elements, in the same method. Most of those were relaxed by a learned potential and then loosely by DFT, which in a few left the potential's cell as it was.", "In our tests the cohesive energies of 22 transition metals missed by 0.4 eV per atom on average, and a compound carries its elements' errors in proportion.", "The states at the Fermi level are averaged over about 0.1 eV.", "A label such as Rb1 counts that element's sites, in the structure's order.", "Our list of phases has no other structure of this formula, so none was compared.", "r²SCAN+rVV10 can give a metal moments that are too large, or that the real one lacks, and can choose the wrong order."], "values": {"formation_energy_eV_per_atom": -0.371, "energy_above_hull_meV_per_atom": 132, "cohesive_energy_eV_per_atom": 2.43, "band_gap_eV": 0.0, "states_at_fermi_level_per_eV_per_atom": 0.85, "unenhanced_sommerfeld_coefficient_mJ_per_K2_per_mol_of_atoms": 2.0, "density_g_per_cm3": 3.1, "volume_Å3_per_atom": 33.71, "magnetic_order": "ferromagnetic", "kind_of_order_is_decided_in_this_method": true, "net_moment_μB_per_formula_unit": 1.0, "dimensions_of_bonding": 3, "is_polar": true, "nearest_neighbours_Å": {"Mn–P": 2.22, "Rb–P": 3.35}, "neighbours": {"Rb1": "4 P (1 at 3.35, 1 at 3.36 and 2 at 3.46 Å) [RbP₄, with angles of 65, 102, 110 and 140°]", "Rb2": "6 P at 3.40 to 3.79 Å, 1 Mn at 3.64 Å and 2 Rb at 3.78 Å", "Mn": "4 P (1 at 2.22 and 3 at 2.24 Å) [MnP₄ tetrahedron]", "P1": "1 Mn at 2.22 Å and 9 Rb (3 at 3.35, 3 at 3.64 and 3 at 3.79 Å)", "P2": "1 Mn at 2.24 Å and 7 Rb (1 at 3.36, 2 at 3.40 and 4 at 3.46 Å)"}, "lowest_mixture_of_other_formulas": [{"formula": "Rb5P4", "space_group": "C2/m", "share_of_atoms": 0.468, "formation_energy_eV_per_atom": -0.521, "structure_is_by_analogy": true}, {"formula": "RbMnP", "space_group": "P4/nmm", "share_of_atoms": 0.273, "formation_energy_eV_per_atom": -0.661, "structure_is_from": "our own calculations"}, {"formula": "Rb3P", "space_group": "P6_3/mmc", "share_of_atoms": 0.26, "formation_energy_eV_per_atom": -0.301, "structure_is_by_analogy": true}], "energy_above_that_mixture_meV_per_atom": 132}, "structure": {"cell": {"a": 10.183, "c": 8.26}, "sites": [["Rb", "6c", 0.1436, 0.8564, 0], ["Rb", "6c", 0.4661, 0.5339, 0.3116], ["Mn", "2b", "1/3", "2/3", 0.7066], ["P", "2b", "1/3", "2/3", 0.9748], ["P", "6c", 0.2127, 0.7873, 0.6205]], "relaxed_in": "r²SCAN+rVV10", "before_relaxation": {"source": "a guess, made by putting other elements into a known structure and scaling its cell", "space_group": "P6_3mc", "cell": {"a": 10.41, "c": 8.106}, "sites": [["Rb", "6c", 0.1404, 0.8596, 0], ["Rb", "6c", 0.4674, 0.5326, 0.3184], ["Mn", "2b", "1/3", "2/3", 0.7134], ["P", "2b", "1/3", "2/3", 0.9905], ["P", "6c", 0.216, 0.784, 0.6231]]}}, "notes_on_the_results": {"notes": ["The formation energy is relative to bcc Rb, antiferromagnetic δ-Mn (lower in r²SCAN+rVV10 than its usual form) and black P (measured enthalpies usually start from red P or else from white P, which lies higher)."], "on_the_method": {"known_error": "On compounds with a large volume per atom in our tests, it missed measured formation enthalpies by 0.06 eV per atom and volumes by 1.7% on average. Its competing phases and elements may have used any of our builds. Put on one zero, their energies agreed within 0.13 meV per atom in nine of ten, but about one magnetic run in fifty ended in another state."}}, "run_times": {"relaxation_and_ground_state": ["The learned potential PET-OMat, first guess at the structure, which DFT may not use (22 atoms): 7 s on 4 vCPUs (Intel Xeon).", "r²SCAN+rVV10 single point, 14 runs: from 12 s (22 atoms, 80 k-points, light settings) to 3.2 min (44 atoms, 64 k-points, spin-polarised) on 16 vCPUs (Intel Xeon), summing to 13 min.", "r²SCAN+rVV10 relaxation, 2 runs (22 atoms, 80 k-points): 30 s (6 steps) and 80 s (spin-polarised, 5 steps) on 16 vCPUs (Intel Xeon).", "r²SCAN+rVV10 single point with band energies, 2 runs (22 atoms, 150 k-points, spin-polarised): 93 s (bands at 39 k-points) and 2.2 min (bands at 60 k-points) on 16 vCPUs (Intel Xeon).", "Together these used 5.1 vCPU-hours."]}}